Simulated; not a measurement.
{"formula": "Ba5Nb4O15", "space_group": "P-3m1", "property": "relaxed structure and ground state", "method": {"name": "r²SCAN", "program": "ABINIT 10.8.3", "in_general": "The crystal is relaxed with density functional theory in ABINIT, a plane-wave PAW code, using r²SCAN, a meta-GGA functional, with spin. DFT starts from a learned potential's guess (PET-MAD or PET-OMat) where that lies near the starting structure, and from the starting structure too where the guess goes far. A few collinear magnetic orders are tried wherever a moment survives, and the relaxation keeps the starting symmetry unless such an order lowers it. All this is at 0 K, for perfectly ordered crystals, without zero-point energy, spin–orbit coupling, a Hubbard U or long-range dispersion forces. ABINIT's PAW files are the JTH set, which was made with PBE.", "caveats": ["With this program's PAW files, the formation energies of some oxides, nitrides and fluorides lay 0.04 to 0.07 eV per atom from another program's in tests."]}, "values": {"volume_Å3_per_atom": 14.5, "density_g_per_cm3": 6.19, "formation_energy_eV_per_atom": -3.187, "band_gap_eV": 3.18, "least_direct_gap_eV": 3.19, "magnetic_order": "none"}, "structure": {"cell": {"a": 5.824, "c": 11.851}, "sites": [["Ba", "1a", 0, 0, 0], ["Ba", "2d", "1/3", "2/3", 0.2077], ["Ba", "2d", "1/3", "2/3", 0.5717], ["Nb", "2c", 0, 0, 0.3165], ["Nb", "2d", "1/3", "2/3", 0.895], ["O", "3e", 0.5, 0, 0], ["O", "6i", 0.1629, 0.8371, 0.3867], ["O", "6i", 0.1701, 0.8299, 0.8083]], "relaxed_in": "r²SCAN", "starting_structure": "a measured one from the Crystallography Open Database", "before_relaxation": {"space_group": "P-3m1", "cell": {"a": 5.795, "c": 11.788}, "sites": [["Ba", "1a", 0, 0, 0], ["Ba", "2d", "1/3", "2/3", 0.2086], ["Ba", "2d", "1/3", "2/3", 0.5728], ["Nb", "2c", 0, 0, 0.3187], ["Nb", "2d", "1/3", "2/3", 0.8959], ["O", "3e", 0.5, 0, 0], ["O", "6i", 0.163, 0.837, 0.3858], ["O", "6i", 0.1707, 0.8293, 0.8065]]}}, "measured": ["Measured at 298 K: a = 5.795 Å and c = 11.788 Å (Hojamberdiev et al., Dalton Transactions, 2016; COD 7039788). The relaxed volume is 1.5% larger. In the measured cell, the relaxed fractional coordinates put every atom within 0.03 Å of its measured place."], "notes_on_the_results": {"notes": ["Relaxed Ba₅Nb₄O₁₅: space group P-3m1, 24 atoms in the primitive cell, 14.50 Å³ per atom, 6.19 g/cm³", "Neighbours: Ba1 and Ba2 have 12 O at 2.73 to 2.98 Å [BaO₁₂ cuboctahedron]. Ba3 has 12 O (3 at 2.79, 6 at 2.95 and 3 at 3.25 Å) [BaO₁₂ anticuboctahedron]. Nb1 has 6 O (3 at 1.84 and 3 at 2.27 Å) [NbO₆ octahedron, uneven bonds, angles 82 to 101°]. Nb2 has 6 O (3 at 1.94 and 3 at 2.09 Å) [NbO₆ octahedron, angles 88 to 95°]. O1 has 2 Nb at 2.09 Å (180° apart) and 4 Ba (2 at 2.91 and 2 at 2.98 Å). O2 has 1 Nb at 1.84 Å and 4 Ba (1 at 2.73, 1 at 2.79 and 2 at 2.95 Å). O3 has 2 Nb at 1.94 and 2.27 Å (171° apart) and 4 Ba (1 at 2.85, 2 at 2.92 and 1 at 3.25 Å). The shortest Ba–Nb distance is 3.58 Å and Ba–Ba 3.77 Å.", "Formation energy: −3.187 eV per atom, from bcc Ba (space group Im-3m), bcc Nb (space group Im-3m) and O₂ molecules.", "Magnetism: no moments survive from a start with parallel spins.", "Band gap (r²SCAN): 3.18 eV, indirect, from A to Γ. At their nearest, the two edges' k-points lie 0.27 Å⁻¹ apart. The least direct gap is 3.19 eV, at Γ."]}, "run_times": {"this_calculation": ["ABINIT, r²SCAN single point, 2 runs (24 atoms): 6.9 min (75 k-points) and 8.9 min (36 k-points, spin-polarised, light settings) on 16 vCPUs (AMD EPYC).", "The learned potential PET-OMat, finite-difference Hessian to precondition DFT's relaxation (24 atoms): 14 s on 4 vCPUs (AMD EPYC).", "ABINIT, r²SCAN relaxation (24 atoms, 36 k-points, 3 steps): 11 min on 16 vCPUs (AMD EPYC).", "ABINIT, r²SCAN single point with band energies (24 atoms, 36 k-points, bands at 71 k-points): 15 min on 16 vCPUs (AMD EPYC).", "Together these used 11 vCPU-hours."]}}